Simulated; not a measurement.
{"material": "AlN with Y on 8.33% of the cation sites, with the dopants in quasi-random arrangement 4, stress-free", "series": ["AlN with 4 Y on cation sites, in a cell of 48 formula units, stress-free: the dopants' arrangement changes", "AlN with 4 X on cation sites, in a cell of 48 formula units, with the dopants in quasi-random arrangement 4, stress-free: the element X changes", "AlN with n Y on cation sites, in a cell of 48 formula units, with the dopants in quasi-random arrangement 4, stress-free: the number n changes"], "method": "Plane-wave PAW DFT in our DFT code, with static nuclei, in a neutral periodic cell of 48 formula units, Al44Y4N48. Structures were searched with the learned potential PET-MAD, which also proposed the steps, and relaxed on r²SCAN+rVV10's forces at the k-point (¼, ¼, ¼). Values in r²SCAN, PBEsol and LDA are each relaxed again in that functional, on its own lattice, and HSE06's are single points on the r²SCAN+rVV10 structures. Energies, gaps and charges are taken on four k-points that include Γ, after a search for lower electronic states, which also tries spin in the main method, and in the others if the gap is narrow. A gap is between the last filled and the first empty level there, a defect's included. The smooth cutoff is centred at 570 eV, or 510 eV in HSE06. The cell's size and c/a are free, and it keeps its hexagonal shape. The cations are in one fixed quasi-random arrangement. Coordinations are Hoppe's effective ones, with their weighted bond lengths. The dopants' and vacancies' sites aren't searched again in the reversed state, so it can differ in energy. Uniform reversal is a climbing elastic band on which the columns of atoms along c are held in step. The atoms are otherwise free. A barrier is its top over the starting state. That top wasn't tested for a second unstable direction, so a lower way may lie beside it. The polarisation is half the charge that a reversal moves along c, by Berry phases. Those phases, and the images' and the reversed state's energies, are at (¼, ¼, ¼). The steepest slope is the field along c at which the band's own path would run downhill throughout. Nothing is relaxed in a field, so it only estimates the intrinsic coercive field. Real films switch by nuclei and moving walls, at lower fields. The free path holds no atoms, and its barrier depends on the cell's size. It was searched with PET-MAD, on which its way between the saddles rests. The other methods have only the saddle that is highest in the main one.", "known_errors": ["The checks against measurements give mean differences, for r²SCAN+rVV10 unless another method is named. Our marks were set beforehand. A value's is in brackets, and changes between compositions or stresses have to be within 50% of their size, with 80% going the right way.", "The polarisation, against the remanent one of AlScN, AlBN, AlYN, AlGdN, GaScN and ZnMgO films: 7% off on 15 values (mark 10%); the changes are 37% off; 6 of 6 go the right way. This met our marks.", "The steepest slope of a uniform reversal's energy against its polarisation, in stress-free cells, against alloy films' coercive fields: 4.0 times as large on 9 values (mark 50%). This missed our marks. In clamped AlScN it's 6 times. Films switch by nuclei and moving walls.", "That slope's relative changes, against those of coercive fields: the changes are 39% off; 12 of 14 go the right way. This met our marks.", "Barriers have no measured values. Other dopants weren't checked, nor the effects of vacancies.", "VASP's r²SCAN+rVV10 differs by 1% on 6 barriers (of 228 meV per formula unit on average).", "In undoped crystals, on 24 barriers (of 409 meV per formula unit on average), the differences from the RPA are 3% for r²SCAN+rVV10, 4% for r²SCAN, 8% for PBEsol, 4% for LDA and 2% for HSE06.", "The free path is searched twice, the second time harder, and the lower sound one is kept. ", "Our DFT code warns that the Berry phases' mesh is coarse, but 2×2×4 k-points changed 7 polarisations by 0.2% at most.", "Another quasi-random arrangement of the dopants changed 12 uniform barriers by 4% on average, and 19 meV per formula unit at most."], "starting_state": {"r²SCAN+rVV10": {"a_A": 3.165, "c_A": 5.027, "c_over_a": 1.588, "mean_u": 0.3839, "least_and_most_buckling_of_a_column_A": [0.42, 0.65], "volume_per_cation_site_A3": 21.8, "by_element": {"Al": {"coordination": 4.0, "bond_A": 1.9, "bader_charge_e": 2.5}, "Y": {"coordination": 4.0, "bond_A": 2.182, "bader_charge_e": 1.96}, "N": {"coordination": 3.8, "bond_A": 1.908, "bader_charge_e": -2.45}}}, "gap_eV": {"r²SCAN+rVV10": 4.33, "HSE06": 5.11}}, "uniform_reversal": {"by the layered hexagonal structure": {"motion": "Each buckled layer flattens, and buckles the other way.", "barrier_meV_per_formula_unit": {"r²SCAN+rVV10": 218.7, "r²SCAN": 228.2, "PBEsol": 181.2, "LDA": 180.7, "HSE06": 214.1}, "polarisation_uC_per_cm2": {"r²SCAN+rVV10": 127.6, "r²SCAN": 127.4, "PBEsol": 126.5, "LDA": 128.4}, "steepest_slope_as_a_field_there_and_back_MV_per_cm": {"r²SCAN+rVV10": [28.8, 29.1], "r²SCAN": [29.5, 29.8], "PBEsol": [24.6, 24.9], "LDA": [25.1, 25.4]}, "reversed_state's_energy_meV_per_formula_unit": {"r²SCAN+rVV10": -1.6, "r²SCAN": -1.6, "PBEsol": -1.4, "LDA": -1.5}, "r²SCAN+rVV10": {"anions'_mean_travel_against_the_cations_A": 1.168, "effective_charge_of_an_anion_over_that_travel_e": -2.97, "images": {"charge_switched_uC_per_cm2": [0.0, 8.0, 18.6, 34.9, 57.9, 88.7, 128.9, 168.0, 198.5, 221.0, 236.9, 247.5, 255.2], "energy_meV_per_formula_unit": [0.0, 15.4, 55.5, 116.6, 179.2, 216.0, 218.7, 215.6, 177.5, 114.3, 53.6, 13.7, -1.6], "largest_force_left_eV_per_A": 0.04}}, "top": {"r²SCAN+rVV10": {"a_A": 3.351, "c_A": 4.235, "c_over_a": 1.264, "mean_u": 0.5011, "least_and_most_buckling_of_a_column_A": [-0.01, 0.0], "volume_per_cation_site_A3": 20.59, "by_element": {"Al": {"coordination": 4.5, "bond_A": 1.956, "bader_charge_e": 2.52}, "Y": {"coordination": 4.9, "bond_A": 2.195, "bader_charge_e": 1.95}, "N": {"coordination": 4.5, "bond_A": 1.966, "bader_charge_e": -2.47}}}, "gap_eV": {"r²SCAN+rVV10": 3.33, "HSE06": 4.06}}}}, "lowest_free_path_found": {"search": "PET-MAD relaxed 10 paths, towards 1 reversed state. The one that was kept, by its r²SCAN+rVV10 top, began as the route by the layered hexagonal structure, taken by single columns. It has 22 high summits in PET-MAD, of which r²SCAN+rVV10 refined 1.", "barrier_meV_per_formula_unit": {"r²SCAN+rVV10": 67.3, "r²SCAN": 64.3, "PBEsol": 66.3, "LDA": 69.0, "HSE06": 64.1}, "r²SCAN+rVV10": {"barrier_eV_per_cell": 3.23, "barrier_over_the_lowest_uniform_one": 0.31, "columns_at_the_top": {"under a fifth of the way": 8, "on their way": 1, "over four fifths of the way": 15}}, "top": {"r²SCAN+rVV10": {"a_A": 3.175, "c_A": 5.073, "c_over_a": 1.598, "mean_u": 0.5378, "least_and_most_buckling_of_a_column_A": [-0.67, 0.67], "volume_per_cation_site_A3": 22.15, "by_element": {"Al": {"coordination": 3.9, "bond_A": 1.894, "bader_charge_e": 2.5}, "Y": {"coordination": 4.1, "bond_A": 2.205, "bader_charge_e": 1.98}, "N": {"coordination": 3.8, "bond_A": 1.901, "bader_charge_e": -2.45}}}, "gap_eV": {"r²SCAN+rVV10": 3.85, "HSE06": 4.57}}}, "changes": {"from": "AlN with Y on 8.33% of the cation sites, stress-free", "the barrier to uniform reversal by the layered hexagonal structure, in meV per formula unit": {"r²SCAN+rVV10": 1.3, "r²SCAN": 1.8, "PBEsol": 2.6, "LDA": 2.5, "HSE06": 1.4, "methods_agree_on_the_sign": "too close to tell"}, "the barrier on the lowest free path found, in meV per formula unit": {"r²SCAN+rVV10": -7.3, "r²SCAN": -6.7, "PBEsol": -7.1, "LDA": -7.5, "HSE06": -7.3, "methods_agree_on_the_sign": "yes"}, "the polarisation that reverses by the layered hexagonal structure, in μC/cm²": {"r²SCAN+rVV10": 0.7, "r²SCAN": 0.7, "PBEsol": 0.8, "LDA": 0.7, "methods_agree_on_the_sign": "yes"}}, "r²SCAN+rVV10_structure_at_the_top_by_the_layered_hexagonal_structure": {"cell_A": [[10.052, 0.0, 0.0], [0.0, 11.608, 0.0], [0.0, 0.0, 8.47]], "fractional_positions": {"Al": "0.0001 0.0006 0.9696; 0.1545 0.2444 0.9697; 0.9977 0.1647 0.2226; 0.1587 0.4125 0.2294; 0.0034 0.9984 0.4718; 0.1608 0.2478 0.4719; 0.9976 0.1649 0.7187; 0.1592 0.4123 0.7127; 0.9966 0.4988 0.9705; 0.1638 0.7546 0.9701; 0.0024 0.6653 0.2211; 0.1599 0.9173 0.2216; 0.0002 0.5014 0.4712; 0.1636 0.7517 0.4716; 0.0023 0.6649 0.7205; 0.1621 0.9157 0.7199; 0.3205 0.9994 0.9617; 0.3219 0.1676 0.2299; 0.5041 0.4217 0.2333; 0.3239 0.9989 0.4786; 0.4995 0.2540 0.4711; 0.3256 0.1664 0.7119; 0.5037 0.4214 0.7089; 0.5027 0.7473 0.9609; 0.3300 0.6670 0.2309; 0.3285 0.4996 0.4717; 0.4993 0.7428 0.4787; 0.3297 0.6705 0.7116; 0.4947 0.9147 0.7234; 0.6803 0.0008 0.9662; 0.8417 0.2543 0.9697; 0.6785 0.1733 0.2214; 0.8362 0.4193 0.2224; 0.8390 0.2581 0.4716; 0.6751 0.1730 0.7199; 0.8355 0.4195 0.7192; 0.6754 0.5047 0.9700; 0.8376 0.7461 0.9703; 0.6704 0.6628 0.2222; 0.8436 0.9123 0.2138; 0.6718 0.5021 0.4716; 0.8399 0.7445 0.4710; 0.6711 0.6660 0.7192; 0.8421 0.9105 0.7276", "Y": "0.4985 0.2466 0.9715; 0.3256 0.5037 0.9710; 0.4952 0.9146 0.2151; 0.6744 0.0005 0.4750", "N": "0.0001 0.0002 0.2199; 0.1601 0.2497 0.2286; 0.9956 0.1634 0.4710; 0.1609 0.4137 0.4726; 0.0001 0.0009 0.7224; 0.1610 0.2480 0.7141; 0.9960 0.1631 0.9714; 0.1437 0.4026 0.9705; 0.9999 0.5014 0.2226; 0.1656 0.7520 0.2249; 0.0030 0.6638 0.4704; 0.1637 0.9160 0.4741; 0.9999 0.5014 0.7202; 0.1638 0.7510 0.7179; 0.0044 0.6642 0.9722; 0.1601 0.9155 0.9684; 0.3109 0.0082 0.2221; 0.4981 0.2495 0.2382; 0.3293 0.1657 0.4737; 0.5018 0.4227 0.4703; 0.3266 0.0005 0.7211; 0.4981 0.2514 0.7049; 0.3084 0.1587 0.9691; 0.5185 0.4293 0.9727; 0.3269 0.4982 0.2386; 0.5014 0.7280 0.2226; 0.3294 0.6676 0.4739; 0.4813 0.9071 0.4879; 0.3292 0.4994 0.7045; 0.5020 0.7444 0.7201; 0.3309 0.6888 0.9698; 0.4988 0.9184 0.9531; 0.6892 0.0084 0.2055; 0.8399 0.2563 0.2216; 0.6725 0.1877 0.4729; 0.8373 0.4208 0.4723; 0.6739 0.0005 0.7357; 0.8393 0.2553 0.7206; 0.6897 0.1633 0.9683; 0.8341 0.4195 0.9703; 0.6725 0.4999 0.2269; 0.8356 0.7468 0.2189; 0.6708 0.6682 0.4736; 0.8561 0.9029 0.4727; 0.6704 0.5012 0.7160; 0.8375 0.7459 0.7234; 0.6711 0.6681 0.9689; 0.8413 0.9099 0.9687"}}, "run_times": ["one route's r²SCAN+rVV10 relaxations and elastic bands in our DFT code, with starts and steps from PET-MAD (96 atoms): 465 s on 8 vCPUs (Intel Xeon).", "a search for paths with PET-MAD, and its r²SCAN+rVV10 saddles in our DFT code, 2 runs (96 atoms): 4,386 to 5,112 s each on 16 vCPUs (AMD EPYC, Intel Xeon).", "r²SCAN+rVV10 single points in our DFT code, with a search for lower electronic states and Bader charges (96 atoms): 840 s on 8 vCPUs (Intel Xeon).", "the phases, bands and saddle relaxed again in r²SCAN, in our DFT code, with steps from PET-MAD (96 atoms): 415 s on 8 vCPUs (Intel Xeon).", "r²SCAN single points in our DFT code, with a search for lower electronic states (96 atoms): 277 s on 8 vCPUs (AMD EPYC).", "the phases, bands and saddle relaxed again in PBEsol, in our DFT code, with steps from PET-MAD (96 atoms): 557 s on 8 vCPUs (Intel Xeon).", "PBEsol single points in our DFT code, with a search for lower electronic states (96 atoms): 89 s on 8 vCPUs (Intel Xeon).", "the phases, bands and saddle relaxed again in LDA, in our DFT code, with steps from PET-MAD (96 atoms): 306 s on 8 vCPUs (Intel Xeon).", "LDA single points in our DFT code, with a search for lower electronic states (96 atoms): 85 s on 8 vCPUs (Intel Xeon).", "HSE06 single points in our DFT code, with a search for lower electronic states (96 atoms): 30 s on one H100.", "r²SCAN+rVV10 single points in our DFT code, with a search for lower electronic states and Berry phases (96 atoms): 476 s on 8 vCPUs (Intel Xeon).", "r²SCAN single points in our DFT code, with a search for lower electronic states and Berry phases (96 atoms): 385 s on 8 vCPUs (Intel Xeon).", "PBEsol single points in our DFT code, with a search for lower electronic states and Berry phases (96 atoms): 88 s on 8 vCPUs (Intel Xeon).", "LDA single points in our DFT code, with a search for lower electronic states and Berry phases (96 atoms): 136 s on 8 vCPUs (Intel Xeon)."]}